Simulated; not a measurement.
{"formula": "KBaTaS4", "space_group": "P2_1/m", "property": "Bader charges", "method": {"name": "r²SCAN+rVV10, with Bader's analysis of the density", "program": "our DFT code", "known_error": "In our tests on over 100 crystals, our DFT code's and VASP's mean charges of an element differed by 0.01 e in the median, and by about 0.3 e at most, in perchlorates, where our DFT code's match a calculation with all the electrons."}, "notes": ["A Bader charge is not an oxidation state: in a salt it's usually smaller, and in an alloy it also counts how the atoms share the space.", "Our own script averages the atoms' charges, and gives any maximum of the density on a bond between two like atoms of a non-metal or metalloid to those atoms.", "The values leave out spin–orbit coupling.", "The remaining notes are on the crystal's structure and ground state.", "The gap in r²SCAN+rVV10 is typically 20 to 30% too narrow, by our tests."], "caution": "The crystal's structure or ground state is in some doubt; see the notes after the results.", "structure": {"cell": {"a": 7.168, "b": 6.889, "c": 8.779, "beta": 107.77}, "sites": [["K", "2e", 0.2077, 0.25, 0.4278], ["Ba", "2e", 0.2717, 0.25, 0.9485], ["Ta", "2e", 0.7057, 0.25, 0.7909], ["S", "2e", 0.8785, 0.25, 0.0563], ["S", "2e", 0.9086, 0.25, 0.637], ["S", "4f", 0.4993, 0.0081, 0.2581]], "relaxed_in": "r²SCAN+rVV10", "starting_structure": "a calculated one from the Alexandria database"}, "values": {"mean_charges_e": {"K": 0.85, "Ba": 1.5, "Ta": 2.03, "S": -1.1}, "mean_basin_volumes_Å3": {"K": 22.2, "Ba": 26.9, "Ta": 14.4, "S": 35.6}}, "ground_state": {"method": "r²SCAN+rVV10", "program": "our DFT code", "energy_above_hull_meV_per_atom": 16, "magnetic_order": "none"}, "notes_on_the_results": {"notes": ["The remaining notes are on the crystal's structure and ground state.", "The crystal lies 16 meV per atom above another structure of this formula, one built by analogy with a form of RbBaTaS₄, in space group Pnma."]}, "run_times": {"this_property": ["Our DFT code, r²SCAN+rVV10 single point with Bader charges (14 atoms, 96 k-points): 11 s on 16 vCPUs (AMD EPYC)."]}}